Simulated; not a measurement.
{"formula": "ZnAlAsSe", "space_group": "R3m", "property": "point defect", "of": {"defect": "Li on Zn's site"}, "method": {"name": "HSE06 supercell at one k-point, with the atoms held where r²SCAN left them after a search in PBEsol, and corrected for its size", "program": "VASP 6.6.1, with our DFT code for the band gap and the permittivities, and pydefect 0.10.1 for the correction", "known_error": "Only two deep acceptors' levels were checked, which were 0.06 and 0.13 eV deeper than measured; it binds localised holes less deeply than our study in r²SCAN, by up to 2 eV in the widest gaps."}, "notes": ["Charges from +1 to −1 were calculated, in a supercell of 48 atoms whose images lie 10.6 Å apart. There, at one mean-value k-point, away from Γ, VASP relaxed six defect structures with PBEsol, and then, with r²SCAN, the best at each charge that the defect held. A relaxation stops, often at its first step in the second functional, once it is predicted to gain under 4 meV more in the first or 8 meV in the second, and that gain is counted. One that runs out of steps may have up to 50 meV left. The size correction (after Kumagai and Oba) uses a static permittivity of 10.0.", "Only the nearest neighbours are listed, so longer bonds may be left out.", "The remaining notes are on the crystal's structure and ground state.", "The gap in r²SCAN is typically 20 to 30% too narrow, by our tests."], "caution": "Some of these results are doubtful; see the notes after them.", "structure": {"cell": {"a": 4.011, "c": 19.629}, "sites": [["Zn", "3a", 0, 0, 0], ["Al", "3a", 0, 0, 0.496], ["As", "3a", 0, 0, 0.1234], ["Se", "3a", 0, 0, 0.6205]], "relaxed_in": "r²SCAN", "starting_structure": "a calculated one, made by putting other elements into a structure from the Materials Project or the Crystallography Open Database and relaxing it with the learned potential PET-OMat"}, "values": {"host_band_gap_eV": 2.42, "stable_charges": [0, -1], "further_charges_may_be_stable": true, "transition_levels": [{"charges": "0/-1", "above_valence_band_eV": null, "below_conduction_band_eV": null}]}, "ground_state": {"method": "r²SCAN", "program": "our DFT code", "energy_above_hull_meV_per_atom": 1, "magnetic_order": "none"}, "notes_on_the_results": {"notes": ["VASP then ran HSE06 on two of the defect's structures and on the perfect cell, with the atoms held. Those are the states that were stable in r²SCAN or might become so, and the hybrid hasn't tested any other charge. The valence-band top is the perfect cell's highest level, moved by r²SCAN's step from its k-point to the true top, and the gap of 2.4 eV is HSE06's by our DFT code.", "As the Fermi level rises through the gap, the defect's charge goes from 0 to −1. (0/−1) isn't settled: at a charge of 0, the study in r²SCAN, with self-interaction taken out, traps its hole, and the hybrid binds it less than that study does, and by under 0.6 eV if at all, on a structure from that study. It isn't known whether the defect can turn positive.", "Counting from the valence-band top, the study from r²SCAN's energies, in the same gap, has (0/−1) at 0.51 eV. That study's energy at a charge of 0 isn't plain r²SCAN's, whose self-interaction tends to spread a carrier. The trapped hole's energy is taken from its orbital, as calculated in the same structure without that carrier.", "At a charge of −1, it has 3 Se at 2.48 Å and 1 As at 2.49 Å, where Zn had 1 As at 2.42 Å and 3 Se at 2.49 Å.", "With self-interaction taken out, the study in r²SCAN traps a hole 0.51 eV from the valence-band top, at a charge of 0. Methods can differ by half an eV or more on such a carrier, even on one structure.", "These further numbers aren't settled. A state at a charge of 0 isn't counted, since a carrier is bound less than in r²SCAN with its self-interaction taken out. If it is counted, then by HSE06's own states, at 0 and −1, (0/−1) lies 0.28 eV above the valence-band top. The energy of so spread a hole depends on the cell. At its one k-point, the perfect crystal's highest filled level lies 0.16 eV below the valence-band top, and the hole gains up to 0.12 eV by exchange with itself.", "No starting structure put a second hole into the first one's distortion, so a state with two may lie lower than any here, which would deepen its level or add one.", "HSE06 often makes so wide a gap too narrow, by a few tenths of an eV or, in the widest, by over 2 eV, so levels may lie further from one edge or both than is given, and one just inside the true gap may be missed."]}, "run_times": {"this_property": ["Our DFT code, r²SCAN single point (4 atoms, 108 k-points): 3 s on 4 vCPUs (AMD EPYC 9R45).", "Our DFT code, HSE06 single point (4 atoms, 108 k-points): 9 s on 16 vCPUs (AMD EPYC).", "Our DFT code, r²SCAN single point with band energies (4 atoms, 196 k-points, bands at 4 k-points): 8 s on 4 vCPUs (AMD EPYC).", "Our DFT code, r²SCAN DFPT Γ-point phonons, permittivity and Born charges with their ground state (4 atoms, 196 k-points, further k-points of its own for the field's response): 57 s on 4 vCPUs (Intel Xeon 6975P-C).", "pydefect, finite-size charge corrections, 9 runs: 2 to 3 s each on 4 vCPUs (AMD EPYC), summing to 20 s.", "Its runs, timed or not, include those on the perfect crystal, and the semilocal search for the defect's structures."]}}